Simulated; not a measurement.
{"material": "amorphous Ta₂O₅", "defect": "O vacancy", "method": "These results are calculated by density functional theory, in the hybrid HSE06 unless a key names another functional. The film is modelled by 6 periodic cells, with no surface, which were chosen from 8 for a low energy and a wide gap. First the learned potential PET-MAD-S 1.6 quenched them from the melt at about 70 K/ps, with springs to keep hot anions from pairing. r²SCAN then aged each by keeping whichever of over 100 local disturbances lowered it, and r²SCAN+rVV10 relaxed it to zero stress. Plain r²SCAN then relaxed its atoms once more. Each site is a random O atom of a cell. The film only relaxes about the defect, and isn't melted or annealed with it. The search can move the defect by a bond or more, and to another place at each charge. Our plane-wave PAW DFT code relaxed each charge at fixed volume and spin, first in r²SCAN (500 eV) from distorted starts and from the neighbouring charges' structures, and then in HSE06 (450 eV) from the best of those, at Γ. Spin–orbit coupling and zero-point motion are left out. Charged cells have Kumagai and Oba's correction, and vertical levels that of Gake et al., both in our own code, with the film's dielectric constants from perturbation theory in r²SCAN, at Γ in one to three of its cells.", "known_error": "In our tests, mostly on vacancies, H and main-group guests in oxides and nitrides, a site's thermodynamic level in HSE06 moved by 0.05 eV in VASP at the same structures (root mean square), by 0.2 in a cell four times as large, and by 0.2 with 60% more starts, which moved a mean of six sites by 0.1. Most hardly moved, and a few by 1 eV or more. Those starts moved HSE06's vertical levels by 0.4 eV, and formation energies in both HSE06 and r²SCAN by 0.2, apart from two sites in Si₃N₄. Where we compared them, HSE06's gaps of such cells lay from about 1.5 eV under measured ones (SiO₂ and AlN) to about 1 over (Nb₂O₅), so whether a level near an edge is in a real film's gap isn't settled.", "check_against_measurements": "In HSE06, eleven vertical levels in amorphous oxides were 0.9 eV from measured absorption, photoemission and detrapping energies (root mean square), which misses our bar of 0.6, though an absorption also has the attraction that these leave out. The error in a change was 1.2 eV, against 2.1 for predicting none. HSE06's thermodynamic levels in two silicate glasses failed against redox potentials in melts: under 80% of pairs were in order, and changes were worse than predicting none. A melt compensates each charge and these cells don't, and the errors follow the defect's charge, by about 1 eV for each unit.", "definitions": "A level is the Fermi level at which two relaxed charges are equal in energy, whatever barrier lies between them. A vertical level keeps the atoms of its first charge, and has no attraction between electron and hole. Each method's edges are its own highest filled and lowest empty levels of the same cell with nothing added. They can be tail states, and they and the film's own traps can lie on the miscoordinated atoms that a fast quench leaves. U is the level at which a charge gains an electron less that at which it loses one. It is given only at sites where every carrier is on or beside the defect, so its mean needn't be the difference of the mean levels. A carrier counts as spread if under about half of it lies in a sphere of 15 atoms' volume. So small a cell can't hold a shallow, hydrogen-like state. A state with no unpaired electron is spin-restricted. Each method has its own state of each charge, which is the lowest that it found, except that one with a spread carrier has to be 0.7 eV lower to count, and one with a carrier trapped elsewhere 0.5 eV. Charges that weren't tried can be lower, as the film itself can trap further carriers. A bond is any contact within 0.45 Å of the covalent radii's sum that no third atom bridges at over 80°. Formation energies have the Fermi level at the method's own valence edge, and exchange atoms with O₂ molecules. They leave out what the glass itself gained, where undoing the defect shows a gain. That as first relaxed is of the vacancy where it was made, with no search. An atom's spin or share is that in its Voronoi cell.", "charges_tried": ["+2", "+1", "0", "−1", "−2"], "site": "7 of 12", "place_angstrom": [6.28, 3.87, 9.94], "bonds_of_the_O_that_was_there_in_r2scan": "Ta at 1.99, Ta at 2.00, Ta at 2.54 Å", "the_host_cells_atoms_by_number_of_bonds_in_r2scan": {"O": {"2": 53, "3": 22}, "Ta": {"5": 9, "6": 20, "7": 1}}, "structure_before_relaxing_made_from_the_r2scan_host": {"lattice_angstrom": [[11.413, -0.349, -0.217], [-0.349, 11.32, 0.13], [-0.217, 0.13, 11.125]], "positions_angstrom": {"O1": [8.39, 8.03, 9.64], "O2": [5.21, 3.06, 1.51], "O3": [7.69, 10.3, 8.72], "O4": [4.25, 1.83, 8.13], "O5": [6.27, 1.08, 4.28], "O6": [5.85, 6.81, 9.1], "O7": [4.13, 5.44, 6.31], "O8": [10.69, 1.02, 4.06], "O9": [8.63, 0.53, 6.04], "O10": [5.92, 9.08, 10.5], "O11": [3.2, 9.25, 10.87], "O12": [-0.06, 3.34, 7.17], "O13": [9.57, 10.36, 0.02], "O14": [6.86, 10.73, 1.04], "O15": [0.57, 10.47, 2.25], "O16": [1.5, 1.7, 1.94], "O17": [8.65, 8.27, 1.44], "O18": [6.14, 5.51, 0.68], "O19": [3.11, 7.39, 8.04], "O20": [9.28, 5.94, 2.8], "O21": [1.87, -0.03, 10.65], "O22": [9.98, 3.54, 9.46], "O23": [7.25, 4.32, 3.04], "O24": [9.88, 3.52, 2.8], "O25": [8.43, 2.85, 4.96], "O26": [3.79, 1.83, 3.54], "O27": [4.26, 0.06, 5.82], "O28": [0.79, 9.4, 8.11], "O29": [2.76, 4.32, 2.14], "O30": [4.85, 0.27, 10.2], "O31": [7.99, 2.65, 7.74], "O32": [5.07, 8.6, 1.82], "O33": [8.62, 4.3, 0.26], "O34": [10.56, 4.83, 5.13], "O35": [10.38, 7.06, 7.51], "O36": [-0.1, 9.56, 10.89], "O37": [4.64, -0.11, 1.82], "O38": [7.36, 7.9, 7.12], "O39": [9.51, 7.58, 5.26], "O40": [2.03, 5.76, 4.74], "O41": [10.84, 8.05, 3.03], "O42": [1.51, 5.67, 7.2], "O43": [3.31, 2.27, -0.01], "O44": [3.38, 6.04, 10.67], "O45": [-0.06, 10.22, 5.11], "O46": [5.37, 9.81, 4.08], "O47": [7.79, 2.05, 1.37], "O48": [1.08, 4.5, 9.56], "O49": [0.58, 5.94, 2.25], "O50": [5.66, 3.14, 6.14], "O51": [4.26, 6.37, 3.05], "O52": [8.23, 5.36, 8.29], "O53": [10.3, 0.76, 1.53], "O54": [6.51, 0.71, 7.27], "O55": [1.75, 1.97, 8.68], "O56": [1.31, 8.18, 5.63], "O57": [0.87, 3.44, 4.14], "O58": [4.16, 7.89, 5.22], "O59": [0.0, 1.75, 10.65], "O60": [-0.08, 3.71, 1.16], "O61": [7.08, 7.5, 3.71], "O62": [2.76, 10.75, 8.67], "O63": [1.24, 7.51, 9.92], "O64": [10.34, 6.47, 0.13], "O65": [8.16, 1.45, 9.95], "O66": [2.15, 7.98, 2.87], "O67": [8.76, 9.84, 3.85], "O68": [7.89, 5.47, 5.55], "O69": [9.85, 9.88, 6.76], "O70": [5.2, 9.53, 7.87], "O71": [10.32, 0.97, 8.2], "O72": [2.59, 10.44, 4.03], "O73": [3.85, 4.58, 8.75], "O74": [2.52, 3.27, 6.22], "Ta75": [1.1, 9.34, 3.69], "Ta76": [3.37, 2.61, 1.91], "Ta77": [4.61, 0.02, 3.74], "Ta78": [1.64, 9.44, 9.86], "Ta79": [-0.04, 2.52, 2.77], "Ta80": [3.16, 1.22, 9.7], "Ta81": [8.88, 4.51, 4.22], "Ta82": [5.29, 7.96, 3.55], "Ta83": [5.01, 10.03, 0.52], "Ta84": [5.13, 5.49, 10.12], "Ta85": [-0.27, 8.85, 6.7], "Ta86": [9.63, 10.88, 5.09], "Ta87": [9.72, 8.22, -0.1], "Ta88": [4.08, 3.7, 7.03], "Ta89": [6.92, 3.82, 1.33], "Ta90": [2.92, 6.97, 6.23], "Ta91": [0.11, 2.85, 9.08], "Ta92": [0.8, 4.33, 5.88], "Ta93": [10.36, 4.92, 1.32], "Ta94": [4.39, 11.24, 7.65], "Ta95": [8.16, 3.8, 9.28], "Ta96": [2.38, 6.06, 2.94], "Ta97": [8.63, 6.63, 6.84], "Ta98": [8.56, 0.57, 0.56], "Ta99": [8.53, 0.69, 8.09], "Ta100": [6.61, 8.67, 8.83], "Ta101": [0.32, 0.05, 0.55], "Ta102": [9.0, 7.9, 3.32], "Ta103": [2.12, 6.02, 9.21], "Ta104": [7.01, 1.89, 5.72]}}, "gap_in_hse06_ev": 4.85, "gap_in_r2scan_ev": 3.75, "levels": [{"charges": "+2/+1", "above_valence_edge_in_hse06_ev": 4.58, "below_conduction_edge_in_hse06_ev": 0.27, "above_valence_edge_in_r2scan_ev": 3.69}, {"charges": "+1/0", "above_valence_edge_in_hse06_ev": 4.41, "below_conduction_edge_in_hse06_ev": 0.44, "above_valence_edge_in_r2scan_ev": 3.76}, {"charges": "0/−1", "above_valence_edge_in_hse06_ev": 4.62, "below_conduction_edge_in_hse06_ev": 0.24, "above_valence_edge_in_r2scan_ev": 3.8}, {"charges": "−1/−2", "above_valence_edge_in_hse06_ev": 4.64, "below_conduction_edge_in_hse06_ev": 0.21, "above_valence_edge_in_r2scan_ev": 3.79}, {"charges": "+2/0", "above_valence_edge_in_hse06_ev": 4.5, "below_conduction_edge_in_hse06_ev": 0.36, "above_valence_edge_in_r2scan_ev": 3.72}], "vertical_levels": [{"from_charge": "+1", "to_charge": "+2", "above_valence_edge_in_hse06_ev": 3.65, "below_conduction_edge_in_hse06_ev": 1.2}, {"from_charge": "0", "to_charge": "+1", "above_valence_edge_in_hse06_ev": 2.82, "below_conduction_edge_in_hse06_ev": 2.03}, {"from_charge": "−1", "to_charge": "0", "above_valence_edge_in_hse06_ev": 3.31, "below_conduction_edge_in_hse06_ev": 1.54}, {"from_charge": "−2", "to_charge": "−1", "above_valence_edge_in_hse06_ev": 3.65, "below_conduction_edge_in_hse06_ev": 1.2}], "u_by_charge_in_hse06_ev": {"+1": -0.17, "0": 0.2, "−1": 0.03}, "neutral_formation_energy_as_first_relaxed_in_hse06_ev": 6.09, "neutral_formation_energy_as_first_relaxed_in_r2scan_ev": 6.32, "states_in_hse06": [{"charge": "+2", "unpaired_electrons": 0, "lowest_of_the_charges_tried_at_fermi_levels": "below 4.50 eV", "formation_energy_in_hse06_ev": -3.61, "formation_energy_in_r2scan_ev": -1.77, "correction_included_in_hse06_ev": 0.04, "O_atoms_that_moved_over_1.2_angstrom_and_may_have_moved_the_defect": 2, "unpaired_electrons_tried_in_either_method": [0], "starts": {"HSE06": 1, "r²SCAN": 9}, "largest_force_ev_per_angstrom": 0.019, "relaxed_positions_of_atoms_that_moved_over_0.15_angstrom": {"O2": [5.19, 3.19, 1.42], "O4": [4.47, 1.53, 8.39], "O5": [6.15, 1.02, 4.46], "O7": [3.92, 4.68, 8.43], "O8": [10.54, 1.06, 3.87], "O10": [5.78, 9.08, 10.39], "O11": [3.17, 9.16, 11.06], "O12": [0.15, 3.23, 7.09], "O18": [6.26, 5.53, 0.52], "O19": [2.97, 7.53, 8.05], "O22": [10.09, 3.44, 9.32], "O25": [8.17, 2.93, 4.95], "O27": [4.1, 0.09, 5.94], "O28": [0.71, 9.54, 8.22], "O30": [4.76, 0.29, 10.58], "O32": [5.27, 8.53, 1.98], "O37": [4.72, -0.31, 2.02], "O44": [3.46, 5.91, 10.54], "O45": [-0.16, 10.35, 5.15], "O46": [5.02, 9.64, 4.35], "O50": [5.4, 3.04, 6.41], "O53": [10.34, 0.84, 1.3], "O55": [2.2, 2.26, 8.56], "O56": [1.27, 8.44, 5.7], "O58": [4.2, 7.36, 5.43], "O59": [0.31, 1.72, 10.52], "O61": [7.09, 7.55, 3.86], "O62": [2.9, 10.59, 8.81], "O66": [2.13, 8.11, 3.05], "O69": [9.72, 10.06, 6.8], "O70": [5.26, 9.36, 7.69], "O72": [2.39, 10.7, 4.09], "O73": [6.32, 3.83, 9.83], "O74": [2.63, 3.44, 6.08], "Ta75": [1.01, 9.51, 3.68], "Ta80": [3.21, 1.06, 9.9], "Ta82": [5.28, 7.89, 3.75], "Ta83": [5.04, 9.86, 0.67], "Ta84": [5.24, 5.45, 10.0], "Ta85": [-0.4, 9.08, 6.81], "Ta86": [9.53, 10.98, 5.01], "Ta88": [3.77, 3.12, 7.43], "Ta90": [2.58, 7.19, 6.26], "Ta94": [4.44, 11.03, 7.66], "Ta104": [6.85, 1.94, 5.87]}}, {"charge": "+1", "unpaired_electrons": 1, "carriers": "on or beside the defect", "formation_energy_in_hse06_ev": 0.97, "formation_energy_in_r2scan_ev": 1.91, "correction_included_in_hse06_ev": -0.03, "O_atoms_that_moved_over_1.2_angstrom_and_may_have_moved_the_defect": 2, "atoms_with_most_spin": [{"atom": "Ta95", "spin": 0.56, "from_where_the_vacancy_was_made_angstrom": 2.1, "bonds": "O at 1.88, O at 1.94, O at 1.99, O at 2.02, O at 2.29, O at 2.36 Å"}], "other_minima": [{"uncorrected_energy_over_this_in_hse06_ev": -0.19, "unpaired_electrons": 1, "carriers": "some trapped elsewhere in the film"}], "unpaired_electrons_tried_in_either_method": [1], "starts": {"HSE06": 3, "r²SCAN": 21}, "largest_force_ev_per_angstrom": 0.037, "relaxed_positions_of_atoms_that_moved_over_0.15_angstrom": {"O4": [4.47, 1.51, 8.38], "O5": [6.12, 0.99, 4.45], "O7": [3.92, 4.67, 8.43], "O8": [10.54, 1.05, 3.86], "O10": [5.79, 9.06, 10.4], "O11": [3.17, 9.16, 11.06], "O12": [0.15, 3.22, 7.09], "O19": [2.99, 7.49, 8.03], "O22": [10.06, 3.41, 9.35], "O25": [8.15, 2.9, 4.91], "O27": [4.08, 0.02, 5.94], "O28": [0.68, 9.53, 8.24], "O30": [4.77, 0.29, 10.56], "O31": [7.96, 2.5, 7.61], "O32": [5.29, 8.53, 1.96], "O37": [4.72, -0.31, 2.01], "O44": [3.44, 5.89, 10.53], "O45": [-0.16, 10.33, 5.17], "O46": [4.99, 9.6, 4.34], "O50": [5.39, 3.03, 6.41], "O53": [10.32, 0.86, 1.3], "O54": [6.5, 0.53, 7.22], "O55": [2.21, 2.26, 8.57], "O56": [1.25, 8.42, 5.73], "O58": [4.19, 7.31, 5.41], "O59": [0.31, 1.72, 10.51], "O62": [2.86, 10.6, 8.82], "O65": [8.16, 1.39, 9.81], "O66": [2.15, 8.1, 3.1], "O69": [9.71, 10.06, 6.81], "O70": [5.23, 9.32, 7.73], "O72": [2.38, 10.68, 4.09], "O73": [6.3, 3.79, 9.91], "O74": [2.63, 3.42, 6.07], "Ta75": [1.0, 9.47, 3.71], "Ta80": [3.22, 1.07, 9.9], "Ta82": [5.26, 7.84, 3.72], "Ta83": [5.04, 9.86, 0.66], "Ta84": [5.23, 5.42, 10.01], "Ta85": [-0.42, 9.06, 6.83], "Ta86": [9.54, 10.97, 4.99], "Ta88": [3.75, 3.1, 7.43], "Ta90": [2.58, 7.17, 6.24], "Ta94": [4.43, 11.0, 7.66], "Ta95": [8.2, 3.6, 9.25], "Ta99": [8.62, 0.59, 7.94], "Ta104": [6.84, 1.93, 5.86]}}, {"charge": "0", "unpaired_electrons": 0, "carriers": "on or beside the defect", "lowest_of_the_charges_tried_at_fermi_levels": "above 4.50 eV and below 4.62 eV", "formation_energy_in_hse06_ev": 5.39, "formation_energy_in_r2scan_ev": 5.68, "O_atoms_that_moved_over_1.2_angstrom_and_may_have_moved_the_defect": 1, "other_minima": [{"uncorrected_energy_over_this_in_hse06_ev": 0.56, "unpaired_electrons": 2}, {"uncorrected_energy_over_this_in_hse06_ev": 0.71, "unpaired_electrons": 0}], "unpaired_electrons_tried_in_either_method": [0, 2], "starts": {"HSE06": 3, "r²SCAN": 28}, "largest_force_ev_per_angstrom": 0.028, "relaxed_positions_of_atoms_that_moved_over_0.15_angstrom": {"O2": [5.25, 2.77, 1.97], "O3": [7.7, 10.18, 8.58], "O7": [4.05, 5.55, 7.1], "O12": [0.01, 3.19, 7.09], "O13": [9.53, 10.3, 0.17], "O18": [5.53, 4.64, 0.18], "O19": [2.64, 7.71, 8.08], "O20": [9.44, 6.0, 2.88], "O22": [9.79, 3.33, 9.36], "O23": [7.38, 4.52, 2.75], "O25": [8.28, 2.87, 4.75], "O26": [3.55, 1.68, 3.65], "O28": [0.71, 9.61, 8.16], "O31": [8.02, 2.52, 7.55], "O33": [7.95, 4.04, -0.28], "O35": [10.49, 7.15, 7.47], "O39": [9.63, 7.66, 5.21], "O40": [2.27, 5.68, 4.86], "O41": [10.88, 8.13, 2.85], "O42": [1.32, 5.78, 7.11], "O43": [3.45, 2.2, 0.16], "O44": [3.09, 5.82, 10.01], "O46": [5.35, 9.78, 4.24], "O48": [0.68, 4.62, 9.43], "O49": [0.8, 6.01, 2.37], "O51": [4.49, 6.31, 3.08], "O52": [8.48, 5.43, 8.17], "O55": [1.82, 2.19, 8.9], "O58": [4.22, 7.7, 5.3], "O63": [0.96, 7.64, 10.08], "O65": [8.05, 1.21, 9.86], "O66": [2.29, 7.93, 2.97], "O73": [6.04, 4.01, 8.64], "O74": [2.6, 3.43, 6.43], "Ta84": [4.88, 5.27, 9.58], "Ta88": [4.24, 3.61, 7.33], "Ta89": [6.79, 3.62, 1.3], "Ta90": [2.91, 6.98, 6.38], "Ta91": [-0.02, 2.77, 9.04], "Ta92": [0.9, 4.22, 5.87], "Ta93": [10.66, 5.07, 1.5], "Ta95": [8.04, 3.84, 9.01], "Ta96": [2.66, 6.06, 3.08], "Ta97": [8.74, 6.7, 6.75], "Ta99": [8.51, 0.57, 8.0], "Ta103": [1.55, 6.2, 9.07]}}, {"charge": "−1", "unpaired_electrons": 1, "carriers": "on or beside the defect", "lowest_of_the_charges_tried_at_fermi_levels": "above 4.62 eV and below 4.64 eV", "formation_energy_in_hse06_ev": 10.0, "formation_energy_in_r2scan_ev": 9.48, "correction_included_in_hse06_ev": 0.04, "O_atoms_that_moved_over_1.2_angstrom_and_may_have_moved_the_defect": 3, "atoms_with_most_spin": [{"atom": "Ta90", "spin": 0.7, "from_where_the_vacancy_was_made_angstrom": 5.9, "bonds": "O at 1.85, O at 2.03, O at 2.11, O at 2.12, O at 2.14, O at 2.30 Å"}], "other_minima": [{"uncorrected_energy_over_this_in_hse06_ev": -0.14, "unpaired_electrons": 1, "carriers": "some trapped elsewhere in the film"}], "unpaired_electrons_tried_in_either_method": [1], "starts": {"HSE06": 2, "r²SCAN": 26}, "largest_force_ev_per_angstrom": 0.026, "relaxed_positions_of_atoms_that_moved_over_0.15_angstrom": {"O2": [5.17, 3.47, 1.22], "O4": [4.22, 1.51, 7.89], "O5": [6.23, 1.02, 4.46], "O6": [5.95, 6.66, 9.01], "O7": [3.62, 5.58, 7.85], "O9": [8.61, 0.68, 6.06], "O14": [6.96, 10.62, 1.01], "O15": [0.64, 10.65, 2.13], "O16": [1.62, 2.0, 2.32], "O18": [6.69, 3.97, -0.96], "O19": [2.63, 7.94, 8.31], "O21": [1.9, -0.15, 10.43], "O23": [7.3, 4.45, 2.76], "O25": [8.2, 2.97, 4.9], "O26": [4.09, 1.96, 3.37], "O27": [4.19, -0.19, 5.74], "O28": [0.62, 9.71, 8.17], "O29": [2.74, 4.51, 2.18], "O32": [5.2, 8.53, 1.88], "O34": [10.33, 4.93, 5.32], "O35": [10.43, 7.23, 7.45], "O37": [4.82, -0.25, 1.88], "O38": [7.56, 7.84, 7.11], "O39": [9.58, 7.7, 5.17], "O40": [2.04, 5.92, 4.86], "O41": [10.84, 8.31, 2.9], "O42": [1.21, 5.99, 7.22], "O43": [3.2, 1.89, 0.26], "O44": [3.38, 5.73, 10.37], "O45": [-0.12, 10.4, 5.08], "O46": [5.19, 9.73, 4.16], "O47": [7.7, 1.92, 1.44], "O48": [1.08, 4.43, 9.43], "O49": [0.57, 6.1, 2.33], "O50": [5.57, 3.2, 6.26], "O52": [8.47, 5.33, 8.16], "O55": [1.76, 1.83, 8.65], "O56": [1.3, 8.46, 5.62], "O57": [0.72, 3.65, 4.25], "O58": [4.27, 7.57, 5.42], "O62": [2.94, 10.62, 8.67], "O63": [1.14, 7.41, 10.15], "O66": [2.17, 8.13, 3.01], "O68": [7.75, 5.63, 5.39], "O69": [9.73, 10.0, 6.7], "O70": [5.31, 9.3, 7.72], "O72": [2.47, 10.76, 3.89], "O73": [3.93, 3.28, 9.38], "O74": [2.52, 3.7, 6.38], "Ta75": [1.08, 9.51, 3.69], "Ta76": [3.43, 2.81, 1.88], "Ta78": [1.77, 9.23, 9.71], "Ta84": [4.93, 5.12, 9.43], "Ta85": [-0.28, 9.07, 6.72], "Ta86": [9.55, 11.0, 5.05], "Ta88": [4.1, 3.44, 7.44], "Ta89": [7.06, 3.62, 1.17], "Ta90": [2.77, 7.18, 6.43], "Ta91": [0.17, 2.73, 9.02], "Ta94": [4.43, 10.97, 7.53], "Ta96": [2.35, 6.18, 3.06], "Ta97": [8.78, 6.61, 6.67], "Ta100": [6.64, 8.46, 8.81], "Ta101": [0.45, -0.09, 0.34], "Ta103": [1.97, 6.06, 9.14]}}, {"charge": "−2", "unpaired_electrons": 0, "carriers": "on or beside the defect", "lowest_of_the_charges_tried_at_fermi_levels": "above 4.64 eV", "formation_energy_in_hse06_ev": 14.64, "formation_energy_in_r2scan_ev": 13.27, "correction_included_in_hse06_ev": 0.37, "O_atoms_that_moved_over_1.2_angstrom_and_may_have_moved_the_defect": 1, "shortest_new_or_shortened_unbridged_contacts_between_the_films_cations": ["Ta84–Ta88 at 3.05 Å"], "unpaired_electrons_tried_in_either_method": [0], "starts": {"HSE06": 1, "r²SCAN": 25}, "largest_force_ev_per_angstrom": 0.026, "relaxed_positions_of_atoms_that_moved_over_0.15_angstrom": {"O6": [5.68, 6.79, 8.98], "O7": [4.14, 5.51, 6.46], "O18": [5.94, 5.38, 0.45], "O19": [2.97, 7.5, 7.98], "O23": [7.34, 4.43, 2.84], "O44": [3.25, 5.62, 10.63], "O47": [7.83, 2.11, 1.2], "O48": [1.09, 4.38, 9.39], "O55": [1.69, 1.79, 8.68], "O63": [1.41, 7.54, 10.04], "O73": [6.4, 3.74, 10.01], "O74": [2.47, 3.38, 6.48], "Ta84": [4.91, 5.28, 9.71], "Ta88": [4.16, 3.8, 7.15], "Ta89": [6.85, 3.93, 1.13]}}]}